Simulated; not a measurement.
{"formula": "Li2AmO3", "space_group": "Cmmm", "property": "magnetic ordering temperature, exchange couplings and magnons", "method": {"name": "r²SCAN linear response, with a classical Monte Carlo", "program": "The DFT code and UppASD 6.0.2", "known_error": "Our tests had too few crystals with such spins to give its error, but a weak ferromagnet's temperature can be over ten times too high."}, "notes": ["These values belong to the calculated collinear order, which may well not be the real one, and another order would have others.", "The spins are turned slightly, with all the electrons free to relax, and the energy is mapped on E = −Σ J e·e over pairs of unit vectors, so a positive J favours parallel spins.", "The response is on a k-mesh of 1,296 points, with 72 empty bands and a smearing of 0.1 eV.", "The Curie–Weiss temperature is much rougher than an ordering temperature, and can have the wrong sign where couplings compete.", "An element's sites are numbered as they come in the structure.", "The remaining notes are on the crystal's structure and ground state.", "Nearly all the compounds of Am from which the hull is built are copies of like elements' compounds, so a missing competing phase is likelier than usual.", "A partly filled 5f shell has several states in r²SCAN, and a calculation can end in one that is up to 0.1 eV per atom above the lowest, with another gap and another ranking of the magnetic orders. In our tests against measurement, r²SCAN bound trivalent americium too weakly, by about 0.8 eV for each Am atom, and tetravalent by 0.4. So it can make americium divalent where it really isn't.", "r²SCAN can give a metal moments that are too large, or that the real one lacks, and can choose the wrong order."], "caution": "Some of these results are doubtful; see the notes after them.", "structure": {"cell": {"a": 4.432, "b": 9.464, "c": 3.49}, "sites": [["Li", "4i", 0, 0.1549, 0], ["Am", "2c", 0.5, 0, 0.5], ["O", "2d", 0, 0, 0.5], ["O", "4i", 0, 0.3561, 0]], "relaxed_in": "r²SCAN", "starting_structure": "a guess, made by putting other elements into another crystal's structure, with its cell estimated from like compounds, by learned potentials and a fit to DFT's volumes"}, "values": {"curie_temperature_K": null}, "ground_state": {"method": "r²SCAN", "program": "dft", "energy_above_hull_meV_per_atom": 14, "magnetic_order": "ferromagnetic", "kind_of_order_is_decided_in_this_method": false}, "notes_on_the_results": {"notes": ["Because of the f moments of Am, none of the figures below is given as a value.", "An oxide or a halide without a gap is often a false metal, whose couplings can be far from the real crystal's.", "In this calculation it is a metal. Its spins are Am 4.99 μB, with what they induce around them. The moments on O1 (0.11 μB) and O2 (0.10 μB) count as induced, and not as spins. Spin–orbit coupling is left out, and the functional describes the f moments of Am badly, so what follows may be far from the truth.", "The chief couplings in meV, each with the first atom's number of such neighbours: Am–Am +38.8 (2 at 3.49 Å), +49.4 (2 at 4.43 Å), +0.23 (4 at 5.23 Å), −0.8 (4 at 5.64 Å), +1.8 (2 at 6.98 Å).", "All of one atom's couplings add up to: Am +179 meV. The model fades them out between 7 and 14 Å, and each sum is of the faded ones, though the chief couplings are given whole.", "In the model this order is stable against every small turn, so no spiral, canting or other order lies lower.", "In a classical Monte Carlo (UppASD) it orders at 364 K, against 692 K in mean field. The Curie–Weiss temperature is +692 K.", "Magnons, by UppASD's linear spin-wave theory without anisotropy: their band is 142 meV wide, and the stiffness D of ħω = Dq² is 91 meV Å², the geometric mean of three principal values that run from 9.2 to 380. That is an exchange stiffness A of 2.5 pJ/m. The higher magnons would be broadened by the electrons' spin flips.", "The remaining notes are on the crystal's structure and ground state.", "The ground state's moments on americium are the spins alone, without the orbital moments that spin–orbit coupling brings. The real moments on americium, and their order, may be quite different, or they may vanish.", "The magnetic order is undecided, since the lowest states are too close to rank with confidence.", "r²SCAN puts the filled 5f levels of americium too high and the empty ones too low, which can close a gap, and then makes its magnetic order unreliable. Such salts are usually insulators, so the real crystal may well have a gap."]}, "run_times": {"this_property": ["r²SCAN single point (6 atoms, 192 k-points, spin-polarised, light settings): 10 s on 4 vCPUs (Intel Xeon).", "r²SCAN single point with exchange couplings (6 atoms, 1,296 k-points, spin-polarised): 10 min on 16 vCPUs (Intel Xeon).", "UppASD, classical Heisenberg Monte Carlo temperature scan with the model's ground state and spin waves (1 spin and 80 couplings per cell, supercells of some thousands of spins): 18 s on 16 vCPUs (Intel Xeon).", "Together these used 2.8 vCPU-hours."]}}